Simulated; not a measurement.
{"material": "amorphous SiO₂/largely crystalline HfO₂ with an oxide layer of 50% Al and 50% Ca, at 3.6×10¹⁴ cations/cm²", "family": "thinner and thicker dipole layers between amorphous silica and largely crystalline hafnia", "design": {"dopant": "Al", "codopant": "Ca", "share": 50, "cations": 4}, "added_cations_1e14_per_cm2": {"Al": 1.81, "Ca": 1.81}, "method": "Learned potentials made this structure. NEP89 quenched the two films, and PET-MAD relaxed them, and then, with every mass set to 25 u, melted the middle of the stack at 5000 K, held it at 3200 K for 4.5 ps, cooled it to 1400 K in 9 ps and then to 100 K, and relaxed it. r²SCAN at 500 eV (PAW, Γ point, dipole correction) then relaxed it for up to 12 steps, towards 0.12 eV/Å. Atoms tagged 0 stayed where the potentials put them, and those tagged 2 moved as one body. The undoped stacks' and crystalline oxides' values were calculated beforehand in the DFT code, with the same PAW files. A threshold shift is the vacuum step of a blank, which is the same stack with a layer of HfO₂, less this stack's. The blank's layer has as many cations as this one. What HSE06 adds to the blank is taken from a blank with eight. No cell was tested for whether bonds still join the silica to the hafnia.", "check_against_measurements": "At this dose the method failed its check. With La, Al and Y, mean shifts from the blank were 0.165 V off, where predicting no shift gives 0.166, though the three came out in the measured order. From the stack with no layer, which wasn't the check's zero, they were 0.05 V off. The measured values were interpolated or scaled from other doses, and the other elements and quantities are unchecked at this one. Measured with Al alone, in other stacks: +40 mV for each 10¹⁴/cm² (Suarez-Segovia et al., IEEE Electron Device Letters), and +0.12 V for 0.56 nm of its oxide (Zheng et al., IEEE Transactions on Electron Devices, 2022). No measured shift was compared for Ca.", "limits": "There is no silicon channel, gate metal or fixed charge, and the layer was put at the interface by hand. The potentials have no explicit long-range electrostatics. PET-MAD's energies favour large dipoles more than r²SCAN's do, so it probably exaggerates differences between layers. The slab's free faces can set its gap. The melt's height is fixed by an assumed volume for each oxide, which the added thickness mostly repeats.", "note": "This is one small glass. Its step scatters from glass to glass by 0.6 to 1.2 V, depending on the layer, so only the mean of many is a prediction. A state's shares are as the DFT code divides it among the atoms, and another division would give other shares.", "zero_of_the_shifts": "The blank only adds HfO₂ to HfO₂, which should shift nothing, yet its vacuum step lies 0.21 ± 0.05 V from that of the stack with no layer, for an unknown cause. So the zero of these shifts is unsure by about that much, and those from the blank were mostly more negative than the measured ones.", "threshold_shift_of_all_cells_V": {"mean": -0.305, "standard_error": 0.076, "cells": 128, "mean_from_the_stack_with_no_layer": -0.091}, "r2SCAN": {"vacuum_step_hafnia_less_silica_eV": -1.665, "slab_gap_eV": 4.313, "highest_filled_state_shares": {"Si": 0.0, "O": 0.95, "Hf": 0.04, "Al": 0.0, "Ca": 0.0}, "lowest_empty_state_shares": {"Si": 0.0, "O": 0.4, "Hf": 0.6, "Al": 0.0, "Ca": 0.0}, "threshold_shift_V": 0.319, "largest_force_left_eV_per_angstrom": 0.119, "dopants": {"Al": {"effective_coordination_number": 4.35, "oxygen_bond_angstrom": 1.823, "share_of_its_oxygens_on_Si": 0.44, "share_of_its_oxygens_on_Hf": 0.67}, "Ca": {"effective_coordination_number": 6.44, "oxygen_bond_angstrom": 2.423, "share_of_its_oxygens_on_Si": 0.31, "share_of_its_oxygens_on_Hf": 0.92}}, "Si_O_Si_bridges": 43, "oxygens_on_one_Si": 10, "O_O_bonds": 0}, "structure_from_the_learned_potentials": {"cell_angstrom": [10.5, 10.5, 27.0], "elements": "Si O Si O O Si Si O Si O O O O Si O Si O O O O Si O Si O O Si Si Si O O O O Si O O Si O O O Si O O O Si O Si O O O O O O O Si Si O O O O O O O Si Si Si O Si O O Si O O Hf Hf Hf Hf Hf O O O Hf Hf O Hf Hf O O O O O O Hf O O O O O O Hf Hf O Hf O O O O O O Hf O O O Hf O Hf O Hf Hf O O O O O Hf O Hf O O O O O Hf Hf O Hf Hf O O O O O O O O O O Al Al O Ca O O Ca", "tags": "111100101001000000000101111000010101001010100010101100110001111111110011222122222111221121121212111112121112121222121121221212121221122121112122111111111", "positions_angstrom": [[7.773, 5.066, 8.803], [6.203, 1.982, 11.252], [10.044, 9.195, 13.548], [9.021, 8.012, 14.02], [0.617, 8.298, 5.642], [5.634, 7.336, 8.323], [6.494, 3.567, 11.181], [6.863, 6.361, 8.773], [9.871, 6.812, 10.156], [8.092, 10.269, 7.719], [0.619, 5.64, 5.778], [4.828, 8.037, 9.578], [3.835, 1.949, 5.152], [0.667, 4.243, 6.608], [4.625, 6.351, 7.497], [8.202, 0.136, 6.124], [4.425, 3.103, 7.394], [7.179, 9.641, 5.312], [0.771, 4.534, 8.207], [8.822, 2.155, 8.353], [4.677, 1.736, 8.232], [7.472, 4.044, 10.009], [8.435, 2.931, 6.986], [2.378, 9.208, 9.75], [7.43, 3.882, 12.494], [3.636, 3.808, 10.303], [5.236, 0.896, 11.973], [1.352, 7.004, 6.238], [7.817, 1.752, 6.001], [5.42, 7.312, 5.151], [9.778, 3.491, 6.286], [10.2, 8.345, 9.696], [3.579, 0.453, 5.795], [9.448, 2.132, 11.735], [2.006, 3.444, 6.176], [3.823, 8.955, 10.516], [9.753, 10.49, 5.644], [1.272, 7.04, 7.872], [3.553, 8.259, 11.937], [5.799, 8.831, 5.717], [4.565, 10.407, 10.858], [2.869, 7.014, 5.69], [0.955, 8.541, 13.165], [7.788, 0.97, 8.767], [6.238, 1.427, 8.556], [0.658, 9.84, 6.14], [9.193, 5.821, 9.01], [2.009, 0.063, 5.586], [0.87, 6.163, 10.319], [0.725, 9.852, 7.749], [8.139, 0.444, 10.232], [8.966, 6.727, 11.469], [3.978, 0.544, 7.373], [3.627, 3.347, 5.998], [3.07, 3.072, 13.093], [0.3, 0.306, 10.22], [5.976, 8.555, 7.31], [4.214, 4.76, 5.399], [7.401, 4.099, 7.509], [2.671, 3.571, 11.598], [3.812, 4.306, 13.954], [3.915, 2.339, 9.601], [8.922, 3.204, 12.829], [1.576, 5.722, 8.946], [9.481, 0.594, 11.136], [5.067, 4.32, 10.972], [0.809, 9.503, 9.346], [1.918, 2.446, 14.006], [4.566, 9.791, 5.234], [4.319, 6.324, 5.894], [9.357, 9.998, 12.299], [3.001, 5.011, 9.386], [6.904, 4.121, 20.317], [9.491, 2.368, 21.416], [4.241, 9.37, 21.409], [4.853, 6.012, 14.323], [9.494, 9.367, 21.413], [8.344, 0.621, 21.841], [5.495, 5.868, 19.833], [2.773, 5.87, 20.028], [1.657, 4.121, 20.32], [4.909, 5.721, 17.804], [4.49, 3.812, 17.514], [10.066, 2.568, 17.812], [9.49, 5.866, 21.415], [5.535, 4.123, 21.792], [5.929, 2.003, 15.653], [1.411, 3.964, 18.234], [0.285, 7.622, 21.782], [1.486, 7.652, 18.17], [3.008, 5.955, 16.911], [1.658, 7.621, 20.312], [5.893, 0.155, 13.236], [8.343, 4.121, 21.844], [10.166, 10.393, 14.672], [0.284, 4.116, 21.79], [9.816, 4.557, 13.141], [5.854, 5.934, 16.032], [0.694, 5.749, 17.576], [10.294, 9.166, 17.61], [8.543, 5.314, 15.233], [6.906, 7.615, 20.314], [4.182, 1.853, 12.892], [2.77, 2.372, 20.032], [0.418, 0.654, 17.705], [2.893, 10.182, 14.227], [1.389, 9.29, 16.28], [0.246, 2.363, 19.834], [1.424, 0.795, 15.435], [8.025, 5.866, 20.022], [3.198, 1.341, 16.186], [5.492, 2.378, 19.833], [6.908, 0.62, 20.314], [2.77, 9.371, 20.021], [6.352, 9.246, 17.586], [5.534, 0.622, 21.781], [4.66, 0.623, 14.868], [2.902, 7.942, 16.596], [8.344, 7.613, 21.841], [3.461, 7.501, 14.598], [8.02, 2.372, 20.027], [3.094, 7.624, 21.839], [4.508, 8.016, 17.65], [4.241, 2.372, 21.418], [9.462, 4.578, 17.735], [1.655, 0.62, 20.314], [6.918, 7.329, 18.157], [3.094, 0.619, 21.84], [0.362, 2.618, 15.978], [0.243, 9.372, 19.828], [5.535, 7.621, 21.785], [8.404, 6.274, 13.322], [6.167, 2.54, 17.523], [3.094, 4.124, 21.849], [4.243, 5.871, 21.418], [8.055, 5.857, 17.106], [5.493, 9.366, 19.826], [6.409, 6.41, 13.284], [6.394, 0.639, 18.254], [6.823, 4.458, 18.143], [0.25, 5.866, 19.835], [9.612, 7.155, 17.347], [0.284, 0.615, 21.788], [8.017, 9.368, 20.032], [5.619, 9.697, 15.838], [8.228, 2.233, 17.191], [2.663, 8.644, 13.372], [10.002, 4.07, 14.986], [8.381, 9.569, 17.088], [2.635, 3.656, 16.184], [8.917, 2.638, 14.329], [0.741, 5.169, 15.686], [8.071, 0.796, 15.345]]}, "structure_after_r2SCAN": {"cell_angstrom": [10.5, 10.5, 27.0], "elements": "Si O Si O O Si Si O Si O O O O Si O Si O O O O Si O Si O O Si Si Si O O O O Si O O Si O O O Si O O O Si O Si O O O O O O O Si Si O O O O O O O Si Si Si O Si O O Si O O Hf Hf Hf Hf Hf O O O Hf Hf O Hf Hf O O O O O O Hf O O O O O O Hf Hf O Hf O O O O O O Hf O O O Hf O Hf O Hf Hf O O O O O Hf O Hf O O O O O Hf Hf O Hf Hf O O O O O O O O O O Al Al O Ca O O Ca", "tags": "111100101001000000000101111000010101001010100010101100110001111111110011222122222111221121121212111112121112121222121121221212121221122121112122111111111", "positions_angstrom": [[7.735, 5.041, 8.813], [6.147, 1.907, 11.249], [9.945, 8.988, 13.476], [8.906, 7.835, 13.973], [0.617, 8.298, 5.642], [5.634, 7.336, 8.323], [6.415, 3.496, 11.173], [6.863, 6.361, 8.773], [9.845, 6.752, 10.143], [8.092, 10.269, 7.719], [0.619, 5.64, 5.778], [4.81, 7.995, 9.568], [3.835, 1.949, 5.152], [0.667, 4.243, 6.608], [4.625, 6.351, 7.497], [8.202, 0.136, 6.124], [4.425, 3.103, 7.394], [7.179, 9.641, 5.312], [0.771, 4.534, 8.207], [8.822, 2.155, 8.353], [4.677, 1.736, 8.232], [7.358, 4.008, 9.991], [8.435, 2.931, 6.986], [2.335, 9.118, 9.738], [7.388, 3.794, 12.464], [3.57, 3.748, 10.31], [5.197, 0.785, 11.938], [1.352, 7.004, 6.238], [7.817, 1.752, 6.001], [5.42, 7.312, 5.151], [9.778, 3.491, 6.286], [10.147, 8.284, 9.655], [3.579, 0.453, 5.795], [9.405, 1.995, 11.706], [2.006, 3.444, 6.176], [3.779, 8.872, 10.495], [9.753, 10.49, 5.644], [1.272, 7.04, 7.872], [3.511, 8.13, 11.891], [5.799, 8.831, 5.717], [4.52, 10.319, 10.82], [2.869, 7.014, 5.69], [0.845, 8.321, 13.072], [7.788, 0.97, 8.767], [6.238, 1.427, 8.556], [0.658, 9.84, 6.14], [9.179, 5.738, 9.019], [2.009, 0.063, 5.586], [0.856, 6.144, 10.319], [0.725, 9.852, 7.749], [8.093, 0.375, 10.213], [8.935, 6.626, 11.448], [3.978, 0.544, 7.373], [3.627, 3.347, 5.998], [2.986, 2.889, 13.041], [0.27, 0.215, 10.224], [5.976, 8.555, 7.31], [4.214, 4.76, 5.399], [7.401, 4.099, 7.509], [2.575, 3.434, 11.566], [3.749, 4.106, 13.892], [3.89, 2.301, 9.589], [8.856, 3.058, 12.782], [1.572, 5.716, 8.948], [9.435, 0.462, 11.116], [4.982, 4.247, 11.029], [0.778, 9.432, 9.325], [1.853, 2.245, 13.964], [4.566, 9.791, 5.234], [4.319, 6.324, 5.894], [9.273, 9.836, 12.245], [2.982, 4.984, 9.412], [6.77, 3.818, 20.214], [9.358, 2.065, 21.313], [4.108, 9.067, 21.306], [4.774, 5.82, 14.217], [9.36, 9.064, 21.31], [8.211, 0.318, 21.738], [5.361, 5.566, 19.73], [2.64, 5.567, 19.925], [1.524, 3.818, 20.217], [4.812, 5.459, 17.699], [4.393, 3.548, 17.419], [9.946, 2.276, 17.709], [9.357, 5.564, 21.312], [5.402, 3.821, 21.689], [5.802, 1.756, 15.567], [1.29, 3.674, 18.138], [0.151, 7.32, 21.679], [1.368, 7.372, 18.077], [2.904, 5.678, 16.838], [1.524, 7.318, 20.209], [5.878, 0.042, 13.187], [8.21, 3.818, 21.741], [10.073, 10.171, 14.612], [0.151, 3.813, 21.687], [9.772, 4.384, 13.097], [5.756, 5.668, 15.92], [0.581, 5.472, 17.499], [10.176, 8.877, 17.496], [8.447, 5.114, 15.149], [6.773, 7.313, 20.211], [4.085, 1.665, 12.836], [2.637, 2.07, 19.929], [0.318, 0.369, 17.599], [2.773, 9.968, 14.138], [1.274, 8.996, 16.176], [0.113, 2.06, 19.731], [1.328, 0.548, 15.375], [7.892, 5.564, 19.919], [3.101, 1.061, 16.144], [5.358, 2.076, 19.73], [6.774, 0.318, 20.211], [2.637, 9.068, 19.918], [6.242, 8.964, 17.461], [5.4, 0.319, 21.678], [4.548, 0.375, 14.788], [2.774, 7.65, 16.502], [8.211, 7.311, 21.738], [3.34, 7.267, 14.502], [7.886, 2.069, 19.924], [2.961, 7.321, 21.736], [4.396, 7.756, 17.513], [4.108, 2.069, 21.315], [9.35, 4.28, 17.6], [1.522, 0.317, 20.211], [6.771, 7.029, 18.057], [2.96, 0.316, 21.737], [0.254, 2.369, 15.895], [0.11, 9.069, 19.725], [5.401, 7.318, 21.682], [8.32, 6.091, 13.256], [6.051, 2.252, 17.436], [2.96, 3.821, 21.746], [4.109, 5.568, 21.315], [7.94, 5.58, 17.024], [5.36, 9.063, 19.722], [6.326, 6.248, 13.196], [6.268, 0.339, 18.147], [6.715, 4.17, 18.044], [0.116, 5.563, 19.732], [9.488, 6.873, 17.291], [0.151, 0.313, 21.685], [7.884, 9.065, 19.929], [5.519, 9.435, 15.714], [8.107, 1.937, 17.089], [2.551, 8.428, 13.295], [9.898, 3.864, 14.935], [8.264, 9.282, 16.972], [2.542, 3.406, 16.101], [8.801, 2.462, 14.267], [0.654, 4.934, 15.61], [7.934, 0.554, 15.192]]}, "run_times": ["melt and quench of 2 cells with the learned potential PET-MAD, 64 runs (153 atoms): 3,004 to 7,152 s each on 4 vCPUs (AMD EPYC).", "r²SCAN relaxation, 128 runs (153 atoms): 80 to 699 s each on 16 vCPUs (AMD EPYC, Intel Xeon).", "HSE06 single point, 4 runs (153 atoms): 375 to 753 s each on 16 vCPUs (AMD EPYC, Intel Xeon)."]}